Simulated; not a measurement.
{"step": "Ru(cod)(CO)3* + O* → Ru(cod)(CO)2* + CO2*", "covered_by": "O*, 12 in the cell, or 7.5 a nm²", "abbreviations": {"cod": "1,5-cyclooctadiene, C8H12"}, "face": "Ru(0001)", "about": "Part of a network of reactions for the thermal atomic layer deposition of Ru on itself. The slab was cut from the crystal at rev-vdW-DF2's lattice (a = 2.711, c = 4.276 Å), and is 6.4 Å thick, with its lowest 50% of atoms held. In rev-vdW-DF2's tests of this slab with Cl, CO and an adatom, a finer k-mesh than the energies' moved an energy of adsorption by up to 0.01 eV (0.5%), a wider cell (where the site was the same) by 0.01 eV (0.6%), and more held layers by 0.07 eV (3.3%), where the percentages are of those energies' mean size.", "method": "Plane-wave PAW DFT in our DFT code. rev-vdW-DF2 made the structures and vibrations, from starts that learned potentials proposed, and r²SCAN+rVV10, optB88-vdW and RPBE are single points on those structures. optB88-vdW is close kin to rev-vdW-DF2, so their agreement shows little. RPBE has no dispersion, so it binds large fragments too weakly, to the slab and to each other. A star marks what is adsorbed. Energies are electronic, with no zero-point energy unless they say so. PET-MAD ran with D3 dispersion. The slab is Ru100, with its lowest 50 atoms held, in a cell of 1.59 nm² by 25 Å, with a dipole correction. Its k-mesh is 2×2 shifted for structures and 3×3 shifted for energies, which are extrapolated from a Gaussian smearing of 0.2 eV. Each energy had a search for lower electronic states. rev-vdW-DF2's also tested for a magnet, and the other methods have spin only where it found one. In a bond or a structure the slab's atoms are marked (s) and the layer's (l), and z is from the slab's highest atom under the layer alone. Atoms count as bonded within 1.22 times the sum of their covalent radii plus 0.1 Å, and hollows of different stacking aren't told apart. Wavenumbers are with the slab held still, so by the reduced mass the stretch of a bond to one of its atoms is too low, by up to about half where that atom is much the lighter. The layer is held still too, so the stretch of a heavy atom's bond to one of its light atoms can be several times too low. The layer's copies are spectators, and whatever the equation names is added to them. Every structure has that same count, which stay whole on the slab but are arranged anew, and its energy is taken against the layer alone, as its own search arranged it, which needn't be the lowest way. What is added can squeeze the spectators into the rest of a small cell, which can cost more than on a wide face at this coverage. Only a metal atom that is added, bare or in a complex, may bond to spectators, and not if one of its ligands is their like. Any other bond to one counts as another species, and so as another step. Whether such a layer would form, or last at a process's temperature, isn't tested here. Each reactant and product is at its lowest found, in a cell of its own with the whole layer. But Ru(cod)(CO)3* was sought by landing the free molecule, so a lower form may lie behind a barrier. A path may pass through such a form, and the values still count from the given one.", "the_layer_alone_in_rev-vdW-DF2": {"copies_by_their_bonds": {"O to 3 Ru": 12}}, "search": "The learned potential PET-MAD began 36 scans and 80 guesses with the bonds half made, tried tops in 144 further arrangements of the spectators, and refined the lowest. Another search began from a low pose of Ru(cod)(CO)3* that DFT had relaxed. DFT tried only the lowest few paths, and a lower one may exist. Moves between sites, of the spectators too, are taken to be faster than the step.", "known_errors": ["Against 15 barriers of small molecules on Ru, Rh, Ir and NiAl, derived from measurements (three are those of functionals that match molecular beams, one of them RPBE), the mean absolute error was 0.41 eV (46% of the mean size) in rev-vdW-DF2, 0.50 (55%) in r²SCAN+rVV10, 0.35 (39%) in optB88-vdW and 0.16 (18%) in RPBE. On average rev-vdW-DF2 put the 7 from the gas 0.56 eV (77%) too low, the 5 splittings on the surface 0.29 eV (31%) too low and the 3 recombinations 0.28 eV (22%) too high. In rev-vdW-DF2, 29 differences between them of over 0.2 eV (0.87 on average) were 58% off, and 86% had the right sign. So rev-vdW-DF2 missed our pass mark (0.2 eV and 25%, with differences under 50% off and 85% right in sign). RPBE met it. Trends between faces are barely tested. No measured case had a halogen, a precursor or a large ligand, or was on Mo or a silicide.", "In all 26 whole reactions that were checked against tabulated enthalpies (of metal halides, carbonyls and RuO₄), all four methods put the way from the gaseous precursor to the film too far uphill, by a mean 1.6 to 1.9 eV a molecule (47% to 57% of the mean size). Their spread doesn't show this error, and how it's shared among the steps is unknown.", "That check is of clean faces. Among spectators only two values were checked, water's binding among O on Ru and CO's barrier to burning among O on Rh (with 0.44 of a layer, against the measured 0.5), and the mean absolute error was 0.18 eV (20% of the mean size) in rev-vdW-DF2, 0.33 (37%) in r²SCAN+rVV10, 0.18 (21%) in optB88-vdW and 0.27 (30%) in RPBE. These are too few for a pass.", "A lower arrangement may exist. A fragment that is no step's reactant has seldom had such a start.", "Of 161 random states and tops on covered faces, a search twice as long from another seed found one lower by over 0.1 eV for 29 (18%), by 1.12 eV at most, and only a higher one for 25. It found one for 1 of the 2 that had none.", "In 14 random cases with no spin in the narrower cells, VASP's r²SCAN+rVV10 gave the saddles' heights over their two ends within 0.008 eV of this program's on average (1.0% of their mean size), and 0.04 eV at worst."], "outcome": "The top is a saddle that was converged on DFT's forces, with a negative curvature along its mode. DFT relaxations from its two sides gave the structures before and after it. Those could stop at 0.05 eV/Å, so either may be a shelf and no true minimum. It's the highest point of a path of several stages, not all of which DFT followed.", "top_above_the_reactants_eV": {"covered": {"rev-vdW-DF2": 1.92, "r²SCAN+rVV10": 1.94, "optB88-vdW": 1.82, "RPBE": 1.94, "range": "0.12 eV, 6% of their mean size (0.12 eV without RPBE)"}}, "rates": {"about": "By transition-state theory, at kT/h over the highest in free energy of the top and the two sides, with no tunnelling, diffusion or count of equivalent paths. Where two fragments meet, a constant is per site, and is to be multiplied by both coverages. The adsorbate's atoms vibrate harmonically on a rigid slab, with imaginary modes and those under 50 cm⁻¹ raised to that, which understates the entropy of what is loosely bound. They leave out the layer's own vibrations and the entropy of its arrangements. The products apart have no energy here, so no rise to them is counted.", "°C": [200, 300, 400], "forward": {"rev-vdW-DF2_zero_point_change_to_the_top_eV": -0.02, "rev-vdW-DF2_prefactor_over_the_top_at_300_°C_per_s": "3.1e+13", "log10_rate_constant_per_s": {"rev-vdW-DF2": [-6.9, -3.2, -0.7], "r²SCAN+rVV10": [-7.1, -3.4, -0.9], "optB88-vdW": [-5.8, -2.4, 0.0], "RPBE": [-7.1, -3.4, -0.9], "range": [1.3, 1.0, 0.9], "range_without_RPBE": [1.3, 1.0, 0.9]}}}, "in_rev-vdW-DF2": {"apart": {"Ru(cod)(CO)3*": "Ru to 2 Ru; C to 3 Ru; C to 2 Ru (×2); O to 1 Ru", "O*": "O to 3 Ru"}, "along_the_path": {"before": {"eV_against_the_top_on_the_structures_mesh": -1.36, "parting_Ru1–O27_Å": 2.31, "forming_C26–O28_Å": 2.79, "bonded": "Ru to 3 Ru; C to 1 Ru; C to 2 Ru; O to 1 Ru; C to 3 Ru; O to 3 Ru"}, "top": {"eV_against_the_top_on_the_structures_mesh": 0.0, "parting_Ru1–O27_Å": 2.37, "forming_C26–O28_Å": 1.81, "bonded": "Ru to 3 Ru; C to 1 Ru; C to 2 Ru (×2); O to 1 Ru; O to 2 Ru"}, "after": {"eV_against_the_top_on_the_structures_mesh": -0.71, "parting_Ru1–O27_Å": 2.23, "forming_C26–O28_Å": 1.33, "bonded": "Ru to 3 Ru; C to 1 Ru; C to 2 Ru (×2); O to 1 Ru; O to 2 Ru"}}, "at_the_top": {"bonds_to_the_slab_Å": {"Ru1–Ru(s)": [2.78, 2.79, 2.84], "C22–Ru(s)": [2.01], "C24–Ru(s)": [2.06, 2.41], "O25–Ru(s)": [2.2], "C26–Ru(s)": [1.99, 2.15], "O28–Ru(s)": [2.01, 2.04]}, "own_bonds_Å": {"Ru1–C2": 2.34, "Ru1–C4": 2.35, "C2–C4": 1.39, "C4–C6": 1.52, "C6–C9": 1.54, "Ru1–C12": 2.35, "C9–C12": 1.5, "Ru1–C14": 2.33, "C12–C14": 1.39, "C14–C16": 1.51, "C2–C19": 1.5, "C16–C19": 1.54, "Ru1–C22": 2.12, "C22–O23": 1.18, "Ru1–C24": 1.95, "C24–O25": 1.24, "Ru1–O27": 2.37, "C26–O27": 1.22}, "bader_charge_e": -1.04, "bader_charges_e": {"Ru1": 0.66, "C2": -0.08, "C4": -0.08, "C6": 0.05, "C9": 0.05, "C12": -0.09, "C14": -0.1, "C16": 0.05, "C19": 0.05, "C22": 0.74, "O23": -1.09, "C24": 0.54, "O25": -1.08, "C26": 0.78, "O27": -1.1, "O28": -0.74}, "work_function_eV": {"the_layer_alone": 6.06, "with_it": 4.96}, "wavenumbers_cm-1": "472i 47 57 68 76 108 113 136 143 164 179 198 206 228 242 246 259 273 305 314 326 334 356 367 383 408 436 443 456 473 475 494 541 580 584 666 677 761 784 819 831 851 860 885 959 967 982 1005 1012 1056 1090 1158 1166 1174 1220 1224 1245 1287 1294 1330 1336 1368 1375 1422 1424 1441 1462 1481 1511 1523 1570 1772 2911 2914 2951 2958 2974 2979 2993 3001 3018 3026 3073 3086", "to_the_nearest_spectators_Å": ["H11–O(l) 2.59", "O28–O(l) 2.72", "H13–O(l) 2.72"], "structure_Å": "Ru1 0.00 0.00 2.31; C2 -0.77 0.00 4.52; H3 -1.85 -0.03 4.37; C4 -0.07 -1.18 4.34; H5 -0.65 -2.06 4.05; C6 1.30 -1.45 4.95; H7 1.36 -2.52 5.19; H8 1.37 -0.90 5.90; C9 2.47 -1.08 4.02; H10 3.39 -0.87 4.61; H11 2.73 -1.94 3.38; C12 2.20 0.10 3.13; H13 2.80 0.11 2.21; C14 1.57 1.28 3.48; H15 1.67 2.12 2.79; C16 1.16 1.63 4.90; H17 1.88 1.16 5.59; H18 1.26 2.72 5.02; C19 -0.28 1.22 5.25; H20 -0.36 1.03 6.34; H21 -0.96 2.05 5.03; C22 -1.91 -0.87 1.99; O23 -2.76 -1.23 2.72; C24 0.59 -1.74 1.66; O25 0.46 -2.93 1.99; C26 -0.71 2.40 1.51; O27 -1.09 2.08 2.62; O28 0.09 4.03 1.52; Ru(s) -1.40 -0.85 0.05; Ru(s) 1.35 -0.85 -0.04; Ru(s) 0.06 1.46 -0.06; Ru(s) 0.05 -3.24 -0.15; Ru(s) -1.28 3.84 0.01; Ru(s) 1.36 3.74 -0.01; O(l) 4.03 -2.44 1.20; O(l) 2.74 4.49 1.19; O(l) 5.33 -0.05 1.22"}}, "notes": ["Some of the clean face's values are from a cell of another width.", "The clean face's top is no saddle."], "doubts": ["Some of these results are doubtful; see the notes after them."], "notes_on_the_results": {"doubts": ["Ru(cod)(CO)3* has a ligand that touches its Ru only by another atom than the usual C, which is 2.66 Å away.", "Ru(cod)(CO)3* has a ligand that touches its Ru only by another atom than the usual C, which is 2.79 Å away.", "Ru(cod)(CO)3* on the clean face has a ligand that touches its Ru only by another atom than the usual C, which is 2.65 Å away.", "Ru(cod)(CO)3* on the clean face has a ligand that touches its Ru only by another atom than the usual C, which is 2.76 Å away.", "Past the top the new bond has formed, but the products are still joined. DFT didn't follow the rest of the way, so the barrier may be too low."]}, "run_times": ["a search for a fragment's layers with the learned potential PET-MAD (137 atoms): 3,325 s on 16 vCPUs (AMD EPYC).", "anneals by molecular dynamics, and relaxations with a learned potential, and not DFT (112 atoms): 113 s on one shared H100.", "relaxations with a learned potential, and not DFT (112 atoms): 1 s on one shared H100.", "rev-vdW-DF2 relaxation of a slab in our DFT code, 4 runs (112 atoms): 83 to 99 s each on 16 vCPUs (AMD EPYC).", "rev-vdW-DF2 single point on a slab in our DFT code, with a search for lower electronic states, 4 runs (112 to 140 atoms): 46 to 1,852 s each on 16 vCPUs (AMD EPYC, Intel Xeon).", "a search for a fragment's poses with the learned potential PET-MAD (127 atoms): 1,693 s on 16 vCPUs (Intel Xeon).", "a search for a step's saddles with the learned potential PET-MAD, 3 runs (128 to 140 atoms): 3,130 to 9,560 s each on 16 vCPUs (AMD EPYC, Intel Xeon).", "a search for a fragment's poses among spectators with the learned potential PET-MAD (139 atoms): 1,129 s on 16 vCPUs (AMD EPYC).", "rev-vdW-DF2 search for a saddle and its ends in our DFT code, with the learned potential PET-MAD choosing the steps, 2 runs (140 atoms): 2,463 to 9,131 s each on 16 vCPUs (AMD EPYC, Intel Xeon).", "r²SCAN+rVV10 single point on a slab in our DFT code, with a search for lower electronic states, 2 runs (112 to 140 atoms): 363 to 1,003 s each on 16 vCPUs (AMD EPYC, Intel Xeon).", "optB88-vdW single point on a slab in our DFT code, with a search for lower electronic states, 2 runs (112 to 140 atoms): 110 to 159 s each on 16 vCPUs (AMD EPYC).", "RPBE single point on a slab in our DFT code, with a search for lower electronic states, 2 runs (112 to 140 atoms): 75 to 106 s each on 16 vCPUs (AMD EPYC).", "rev-vdW-DF2 force constants of an adsorbate by finite differences in our DFT code, 5 runs (140 atoms): 1,418 to 4,699 s each on 16 vCPUs (AMD EPYC, Intel Xeon)."]}